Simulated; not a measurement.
{"formula": "La3ScO6", "space_group": "R-3", "property": "Seebeck coefficient against doping and temperature", "of": {"carriers": "electrons"}, "method": {"name": "Boltzmann equation at a constant relaxation time, on r²SCAN's bands with spin–orbit coupling", "program": "The DFT code and BoltzTraP2 26.3.1", "known_error": "In our only tests with gaps over 1 eV in r²SCAN, on three oxides and TiCoSb, whose gaps reach 2.2 eV, it fell short of all 14 measured coefficients, typically by a third."}, "notes": ["BoltzTraP2 interpolated the bands from 55 k-points that symmetry leaves distinct, and misses further points near the edges by about 4 meV.", "Each mass is that of one parabolic band with as many electrons and the same conductivity or Seebeck coefficient.", "The values without an axis are for grains of all orientations side by side.", "While one sign of carrier conducts, the coefficient depends on how the relaxation time changes with energy, and not on its length. The second set of values has scattering in proportion to the density of states, which in doped crystals missed measurements by more, nearly always falling short, and sometimes had the wrong sign.", "Doping only moves the Fermi level in the static crystal's bands, which is crude at 10²¹ per cm³. Phonon drag and polarons are left out, and whether the crystal can be so doped or so heated isn't calculated.", "The remaining notes are on the crystal's structure and ground state.", "The gap in r²SCAN is typically 20 to 30% too narrow, by our tests."], "caution": "Some of these results are doubtful; see the notes after them.", "values": {"net_doping_per_cm3": [1e+18, 1e+19, 1e+20, 1e+21], "seebeck_coefficient_microvolt_per_K": {"300 K": [-467, -275, -133, -109], "600 K": [-672, -475, -293, -160], "900 K": [-764, -566, -371, -195]}, "seebeck_coefficient_with_scattering_by_density_of_states_microvolt_per_K": {"300 K": [-402, -211, -45, 78], "600 K": [-548, -351, -161, -5], "900 K": [-633, -435, -240, -63]}, "seebeck_coefficient_by_axis_microvolt_per_K": {"a": {"300 K": [-464, -272, -134, -117], "600 K": [-676, -480, -298, -166], "900 K": [-768, -570, -376, -199]}, "c": {"300 K": [-471, -279, -132, -94], "600 K": [-664, -467, -283, -149], "900 K": [-755, -557, -362, -187]}}, "conductivity_over_relaxation_time_1e18_per_ohm_m_s": {"300 K": [0.033, 0.32, 2.3, 9.1], "600 K": [0.013, 0.13, 1.1, 7.5], "900 K": [0.0079, 0.079, 0.76, 6.3]}, "conductivity_over_relaxation_time_by_axis_1e18_per_ohm_m_s": {"a": {"300 K": [0.031, 0.3, 2.2, 8.8], "600 K": [0.012, 0.12, 1.1, 7.5], "900 K": [0.0078, 0.077, 0.75, 6.3]}, "c": {"300 K": [0.036, 0.35, 2.7, 9.7], "600 K": [0.014, 0.14, 1.2, 7.7], "900 K": [0.0082, 0.081, 0.79, 6.3]}}, "fermi_level_above_the_conduction_band_bottom_eV": {"300 K": [-0.07, -0.01, 0.07, 0.16], "600 K": [-0.26, -0.14, -0.02, 0.12], "900 K": [-0.48, -0.3, -0.12, 0.07]}, "conductivity_mass_in_electron_masses": {"300 K": [0.86, 0.89, 1.2, 3.1], "600 K": [2.2, 2.2, 2.5, 3.7], "900 K": [3.6, 3.6, 3.7, 4.5]}, "seebeck_mass_in_electron_masses": {"300 K": [0.81, 0.83, 1.1, 4.0], "600 K": [2.0, 2.0, 2.2, 3.3], "900 K": [2.7, 2.7, 2.8, 3.1]}, "highest_power_factor_over_relaxation_time_1e10_W_per_m_K2_s": {"300 K": 11, "600 K": 19, "900 K": 24}, "doping_at_that_power_factor_per_cm3": {"300 K": 1e+21, "600 K": 1e+21, "900 K": 1e+21}, "seebeck_coefficient_at_that_power_factor_microvolt_per_K": {"300 K": -109, "600 K": -160, "900 K": -195}, "gap_of_these_bands_eV": 4.51}, "structure": {"cell": {"a": 10.007, "c": 11.429}, "sites": [["La", "18f", 0.0406, 0.2668, 0.2045], ["Sc", "3a", 0, 0, 0], ["Sc", "3b", 0, 0, 0.5], ["O", "18f", 0.0272, 0.1815, 0.8865], ["O", "18f", 0.0308, 0.2025, 0.4056]], "relaxed_in": "r²SCAN", "starting_structure": "a calculated one from the Materials Project"}, "ground_state": {"method": "r²SCAN", "program": "dft", "energy_above_hull_meV_per_atom": 44, "magnetic_order": "none"}, "notes_on_the_results": {"notes": ["The bands have a gap of 4.51 eV, against a gap of 4.52 eV without spin–orbit coupling. r²SCAN puts empty f bands too low and filled ones too high, so these results would be unreliable if the narrow f bands of La lay near a band edge, which this calculation doesn't tell.", "Within 0.3 eV of their bottom, the conduction bands have minima at Γ (one valley), at the zone-boundary point k = (0.5, 0, 0.5) (3 valleys, 0.15 eV higher) and at Γ (one valley, shared by 2 bands, 0.18 eV higher). Here k is in the reciprocal axes of the conventional cell. Valleys with a barrier of under 15 meV between them count as one.", "The highest power factor is sought among the dopings of 10¹⁷ to 10²¹ per cm³ that give the coefficient the carriers' own sign, and leave the Fermi level within 0.5 eV of the gap. At 300, 600 and 900 K it is still rising at one of those limits.", "The remaining notes are on the crystal's structure and ground state.", "Learned potentials relaxed some other structures of this formula and put them higher, and DFT didn't calculate them, so one may still be lower."]}, "run_times": {"this_property": ["r²SCAN+SOC single point with band energies, 3 runs (20 atoms, 32 k-points): from 10 s (bands at 3 k-points) to 47 s (bands at 58 k-points) on 16 vCPUs (AMD EPYC), summing to 82 s.", "BoltzTraP2, band interpolation and Boltzmann transport (20 atoms, 29 bands, 55 irreducible k-points): 9 s on 4 vCPUs (AMD EPYC).", "BoltzTraP2, band interpolation and search for valleys (20 atoms, 29 bands, 55 irreducible k-points): 3 s on 4 vCPUs (AMD EPYC).", "Together these used 23 vCPU-minutes."]}}